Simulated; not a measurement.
{"formula": "C6H5Br3Se", "space_group": "C2/c", "property": "relaxed structure and formation energy", "method": {"name": "r²SCAN+rVV10", "program": "dft", "known_error": "On molecular and organic crystals with hydrogen in our tests, none with a Hubbard U, it put 14 formation energies 0.1 eV per atom below their measured enthalpies, and made volumes 5% too small, on average. Its competing phases and elements may have used any of our builds. Put on one zero, their energies agreed within 0.13 meV per atom in nine of ten, but about one magnetic run in fifty ended in another state."}, "notes": ["The hull is built from a list of measured and predicted phases of these elements, in the same method. Most of those were relaxed by a learned potential and then loosely by DFT, which in a few left the potential's cell as it was.", "The formation energy leaves out zero-point energy, which matters with so much hydrogen.", "An organic compound can lie far above the hull and still keep, since its bonds change only over high barriers.", "The groups are judged by their atoms' distances, and leave out bonds to metals.", "A label such as C1 counts that element's sites, in the structure's order.", "Our list of phases has no other structure of this formula, so none was compared.", "The gap in r²SCAN+rVV10 is typically 20 to 30% too narrow, by our tests."], "structure": {"cell": {"a": 11.316, "b": 22.264, "c": 8.004, "beta": 110.8}, "sites": [["C", "8f", 0.0459, 0.131, 0.0245], ["C", "8f", 0.054, 0.2393, 0.0231], ["C", "8f", 0.0776, 0.2418, 0.544], ["C", "8f", 0.0851, 0.1346, 0.5427], ["C", "8f", 0.1153, 0.1842, 0.0577], ["C", "8f", 0.1484, 0.1894, 0.5771], ["H", "8f", 0.0938, 0.0881, 0.0505], ["H", "8f", 0.1079, 0.2806, 0.0464], ["H", "8f", 0.125, 0.285, 0.5719], ["H", "8f", 0.2178, 0.1817, 0.1096], ["H", "8f", 0.2507, 0.1912, 0.6297], ["Se", "8f", 0.1815, 0.0607, 0.5912], ["Br", "4e", 0, 0.6197, 0.25], ["Br", "4e", 0, 0.9995, 0.25], ["Br", "8f", 0.1779, 0.4139, 0.1132], ["Br", "8f", 0.1782, 0.4144, 0.5638]], "relaxed_in": "r²SCAN+rVV10", "before_relaxation": {"source": "a measured one from the Crystallography Open Database", "space_group": "C2/c", "cell": {"a": 11.206, "b": 22.24, "c": 8.083, "beta": 111.13}, "sites": [["C", "8f", 0.0455, 0.1311, 0.0243], ["C", "8f", 0.0563, 0.2379, 0.0177], ["C", "8f", 0.0747, 0.2409, 0.5484], ["C", "8f", 0.085, 0.1346, 0.5448], ["C", "8f", 0.1156, 0.1837, 0.0545], ["C", "8f", 0.1476, 0.1892, 0.5791], ["H", "8f", 0.0868, 0.0936, 0.0507], ["H", "8f", 0.1051, 0.2734, 0.0375], ["H", "8f", 0.1153, 0.2786, 0.573], ["H", "8f", 0.2054, 0.1819, 0.1012], ["H", "8f", 0.2374, 0.1912, 0.6222], ["Se", "8f", 0.1826, 0.061, 0.5914], ["Br", "4e", 0, 0.6148, 0.25], ["Br", "4e", 0, 0.9996, 0.25], ["Br", "8f", 0.1775, 0.4151, 0.1193], ["Br", "8f", 0.1786, 0.4149, 0.5588]]}}, "values": {"formation_energy_eV_per_atom": -0.014, "energy_above_hull_meV_per_atom": 134, "cohesive_energy_eV_per_atom": 4.35, "band_gap_eV": 1.82, "gap_is_direct": false, "least_direct_gap_eV": 1.9, "density_g_per_cm3": 2.79, "volume_Å3_per_atom": 15.71, "magnetic_order": "none", "covalent_groups_of_non_metals_per_formula_unit": {"C6H5Br2Se": 1}, "dimensions_of_bonding": 1, "is_polar": false, "nearest_neighbours_Å": {"C–H": 1.08, "C–C": 1.39, "C–Se": 1.94, "Se–Br": 2.4, "H–Br": 2.96, "Br–Br": 2.98}, "neighbours": {"C1, C2, C3, C5 and C6": "1 H at 1.08 Å and 2 C at 1.39 Å (C–C–C 118 to 120°)", "C4": "2 C at 1.39 Å (122° apart) and 1 Se at 1.94 Å", "H1, H2, H3, H4 and H5": "1 C at 1.08 Å", "Se": "1 C at 1.94 Å and 2 Br at 2.40 Å", "Br1": "4 Br (2 at 2.98 and 2 at 3.00 Å)", "Br2": "4 H (2 at 2.96 and 2 at 2.98 Å)", "Br3 and Br4": "1 Se at 2.40 Å and 1 Br at 2.98 to 3.00 Å (Se–Br–Br 178 to 179°)"}, "lowest_mixture_of_other_formulas": [{"formula": "HBr", "space_group": "Cmc2_1", "share_of_atoms": 0.4, "formation_energy_eV_per_atom": -0.264, "structure_is_from": "the Materials Project"}, {"formula": "C", "share_of_atoms": 0.367}, {"formula": "CH4", "space_group": "I-43m", "share_of_atoms": 0.167, "formation_energy_eV_per_atom": -0.258, "structure_is_from": "the Materials Project"}, {"formula": "Se", "share_of_atoms": 0.067}], "energy_above_that_mixture_meV_per_atom": 134}, "measured": ["Measured at 203 K: a = 11.206 Å, b = 22.240 Å, c = 8.083 Å and β = 111.13° (Barnes et al., Dalton Transactions, 2005; COD 7008553). The relaxed volume is 0.3% larger. In the measured cell, the relaxed fractional coordinates put every atom but H within 0.11 Å of its measured place, and every H within 0.19 Å. A measured place of H is often rough, above all where it was found with X-rays, which hardly see H and put it too near the atom that it is bonded to.", "Measured: volume 15.66 Å³/atom (203 K, diffraction)."], "notes_on_the_results": {"notes": ["DFT reaches this structure both by itself and after a learned potential has taken the relaxation's first steps. No distortion of lower symmetry was looked for, except any that an order of spins or orbitals brings, so the crystal may be unstable against one.", "The strongest bonds, judged by their lengths, form chains and single Br atoms, and the shortest contact between those is H–H at 2.54 Å. That joins two of one kind of part, and not parts of different kinds. Between atoms other than H it is Se–Br at 3.08 Å.", "The formation energy is relative to graphite, H₂ molecules, trigonal Se and solid Br₂.", "The relaxed crystal is itself among the listed phases, and the Materials Project or the COD lists a sample in its space group.", "No moments survive from a start with parallel spins.", "The band gap is indirect, from a point near k = (0.71, 0.22, −0.38) to the zone-boundary point k = (0, 1, 0). The least direct gap lies at the zone-boundary point k = (0, 1, 0). Here k is in the reciprocal axes of the conventional cell."]}, "run_times": {"relaxation_and_ground_state": ["The learned potential PET-MAD, first guess at the structure, which DFT may not use (60 atoms): 28 s on 4 vCPUs (AMD EPYC).", "r²SCAN+rVV10 single point, 2 runs (60 atoms, 12 k-points, spin-polarised): 17 to 18 s each on 16 vCPUs (AMD EPYC).", "r²SCAN+rVV10 relaxation, 4 runs (60 atoms): from 18 s (9 k-points, 7 steps) to 43 s (12 k-points, 10 steps) on 16 vCPUs (AMD EPYC), summing to 2.0 min.", "r²SCAN+rVV10 single point with band energies, 3 runs (60 atoms, 12 k-points): from 32 s (bands at 44 k-points) to 37 s (bands at 62 k-points) on 16 vCPUs (AMD EPYC), summing to 1.8 min.", "Together these used 71 vCPU-minutes."]}}